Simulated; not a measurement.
{"formula": "CdCr2O4", "space_group": "Fd-3m", "property": "the phonon spectrum, its stability, and the vibrational entropy and zero-point energy", "method": {"name": "harmonic phonons, starting from the crystal as relaxed in r²SCAN+U (U = 1 eV on Cr)", "program": "dft", "settings": {"functional": "PBEsol"}, "run_in": "PBEsol", "as_run": ["The crystal was first relaxed again in that method, from 11.46 to 11.25 Å³ per atom. Its largest moment there is 2.41 μB, where r²SCAN+U gave 2.50.", "The LO–TO splitting is from Born charges and ε∞ found by perturbation theory with PBEsol."], "by_quantity": ["standard entropy: PBEsol, harmonic, at 298 K, on the crystal relaxed again in that", "heat capacity: PBEsol, harmonic, at constant volume, at 298 K, on the crystal relaxed again in that", "highest phonon at Γ without LO–TO splitting: PBEsol, harmonic, on the crystal relaxed again in that"], "in_general": "Force constants come from frozen waves, after relaxing the crystal again if the functional is another, and the LO–TO splitting from Born charges. Anharmonicity is left out, so a structure that heat keeps stable can have imaginary modes. Soft modes depend strongly on the cell, and therefore on the functional. Nine in ten simple crystals' entropies lie within 6% of measured ones (76 tests; CRC Handbook; Robie and Hemingway, 1995). The DFT code gives the forces and Born charges. Our own scripts find the force constants and frequencies at the calculated wavevectors. phonopy interpolates between them, and the scripts sum over its modes."}, "notes": ["Dispersion: every mode's frequency in cm⁻¹ along three lines from Γ, in the reciprocal axes of the conventional cell, up to the wave that doubles the primitive cell. A point with * is interpolated. At ζ = 0 the modes have the field of a long wave along that line."], "values": {"has_no_imaginary_phonon_by_PBEsol": true, "lowest_optical_phonon_at_Γ_(negative_if_imaginary)_by_PBEsol_in_cm⁻¹": 127, "highest_phonon_at_Γ_without_the_LO_shift_by_PBEsol_in_cm⁻¹": 667, "lowest_phonon_among_the_waves_that_double_the_cell_(negative_if_imaginary)_by_PBEsol_in_cm⁻¹": 76, "most_imaginary_phonon_(negative_or_0_if_there_is_none)_by_PBEsol_in_cm⁻¹": 0, "top_of_the_phonon_spectrum_by_PBEsol_in_cm⁻¹": 667, "mean_phonon_frequency_by_PBEsol_in_cm⁻¹": 372, "ratio_of_the_lowest_phonon_gap's_upper_edge_to_its_lower_(1_if_there_is_no_gap)_by_PBEsol": 1.08, "zero-point_energy_by_PBEsol_in_meV_per_atom": 69.2, "vibrational_entropy_at_298_K_by_PBEsol_in_J/(K·mol_of_atoms)": 17.5, "harmonic_heat_capacity_at_298_K_by_PBEsol_in_J/(K·mol_of_atoms)": 18.7}, "structure": {"origin_choice": 2, "cell": {"a": 8.624}, "sites": [["Cd", "8a", 0.125, 0.125, 0.125], ["Cr", "16d", 0.5, 0.5, 0.5], ["O", "32e", 0.2685, 0.2685, 0.2685]], "relaxed_in": "r²SCAN+U (U = 1 eV on Cr)", "starting_structure": "a measured one from the Crystallography Open Database"}, "notes_on_the_results": {"notes": ["Harmonic phonons with PBEsol, by frozen waves at 3 distinct wavevectors, interpolated by phonopy from a superlattice that is at least 12 Å across. The crystal was first relaxed again in that method, from 11.46 to 11.25 Å³ per atom. Its largest moment there is 2.41 μB, where r²SCAN+U gave 2.50. The LO–TO splitting is from Born charges and ε∞ found by perturbation theory with PBEsol.", "Structure in PBEsol: {\"group\": \"Fd-3m\", \"origin\": 2, \"cell\": {\"a\": 8.573}, \"sites\": [[\"Cd\", \"8a\", 0.125, 0.125, 0.125], [\"Cr\", \"16d\", 0.5, 0.5, 0.5], [\"O\", \"32e\", 0.269, 0.269, 0.269]]} Neighbours: Cd has 4 O at 2.14 Å [CdO₄ tetrahedron]. Cr has 6 O at 1.99 Å [CrO₆ octahedron, angles 80 to 100°]. O has 3 Cr at 1.99 Å and 1 Cd at 2.14 Å. The shortest Cr–Cr distance is 3.03 Å, Cd–Cr 3.55 Å and Cd–Cd 3.71 Å.", "Stability: no mode is imaginary at the wavevectors that were calculated, and the interpolation finds none between them, though it can miss a weak instability to a uniform strain.", "At Γ the optical modes are at 127 (×3), 151 (×3), 190 (×3), 307 (×2), 365 (×3), 390 (×3), 400 (×3), 432 (×2), 442 (×2), 447 (×3), 466, 471 (×3), 570 (×3), 577 (×3), 645 and 667 cm⁻¹. That is without the field of a longitudinal wave, which raises no mode above the highest. No mode elsewhere is higher.", "On the zone's boundary, where a wave doubles the cell, the lowest mode at each point is 76 cm⁻¹ at L and 97 cm⁻¹ at X. The softest has 50% of its kinetic energy on Cd, 31% on Cr and 20% on O, and moves the atoms mostly across the wavevector.", "Branches, with each element's share of their kinetic energy: 6 from 0 to 140 cm⁻¹ (79% Cd, 12% Cr); 36 from 151 to 667 cm⁻¹ (65% O, 31% Cr). The gap between them is 11 cm⁻¹ wide, and the frequency of its upper edge is 1.08 times that of its lower edge.", "The mean frequency is 372 cm⁻¹. By element it is 135 for Cd, 310 for Cr and 463 for O. At 298 K the root-mean-square displacement along one axis is 0.077 Å for Cd, 0.062 Å for Cr and 0.073 Å for O.", "The zero-point energy is 69.2 meV per atom, and the vibrational free energy, with it, is 46 meV per atom at 298 K, −34 at 600 K and −195 at 1000 K. At 298 K the entropy is 17.5 and the heat capacity at constant volume 18.7 J/(K·mol of atoms), which is 75% of 3R. These leave out anharmonicity, thermal expansion and the spins' part.", "Along (ζ, 0, 0), ζ = 0: 0 (×3), 127 (×3), 151 (×2), 156, 190 (×3), 307 (×2), 365 (×2), 371, 390 (×3), 400 (×3), 432 (×2), 442 (×2), 447 (×2), 466, 471 (×3), 535, 570 (×3), 577 (×2), 629, 645, 667; ζ = 1/2*: 65 (×2), 110, 113 (×2), 126, 164 (×2), 169, 204 (×2), 209, 290, 302, 326 (×2), 369, 393, 395 (×2), 401, 416 (×2), 416, 433, 434, 435, 442, 446 (×2), 493 (×2), 505, 535, 564 (×2), 573 (×2), 592, 621, 637, 659; ζ = 1: 97 (×2), 98 (×2), 132 (×2), 163 (×2), 250 (×2), 251 (×2), 254 (×2), 269 (×2), 377 (×2), 395 (×2), 400 (×2), 429 (×2), 434 (×2), 435 (×2), 444 (×2), 522 (×2), 531 (×2), 545 (×2), 569 (×2), 608 (×2), 638 (×2).", "Along (ζ, ζ, 0), ζ = 0: as above; ζ = 1/2*: 69, 88, 108, 109, 121, 131, 159, 184, 194, 197, 204, 251, 251, 295, 328, 331, 335, 384, 387, 396, 414, 416, 420, 421, 432, 432, 434, 438, 441, 451, 500, 505, 514, 539, 560, 562, 566, 568, 595, 626, 635, 653; ζ = 1: 97 (×2), 98 (×2), 132 (×2), 163 (×2), 250 (×2), 251 (×2), 254 (×2), 269 (×2), 377 (×2), 395 (×2), 400 (×2), 429 (×2), 434 (×2), 435 (×2), 444 (×2), 522 (×2), 531 (×2), 545 (×2), 569 (×2), 608 (×2), 638 (×2).", "Along (ζ, ζ, ζ), ζ = 0: as above; ζ = 1/4*: 46 (×2), 104, 117 (×2), 126, 157 (×2), 180, 182, 207 (×2), 296 (×2), 344, 349 (×2), 386, 396 (×2), 407, 413 (×2), 432 (×2), 434, 436 (×2), 445 (×2), 485 (×2), 498, 538, 568 (×2), 571 (×2), 586, 627, 641, 662; ζ = 1/2: 76 (×2), 101 (×2), 119, 140, 160 (×2), 174, 244 (×2), 244, 261 (×2), 286, 345 (×2), 382, 397 (×2), 413, 419, 423 (×2), 430 (×2), 434 (×2), 447 (×2), 495 (×2), 516, 542, 562 (×2), 568 (×2), 600, 617, 649, 650."]}, "run_times": {"this_calculation": ["PBEsol single point, 3 runs (14 atoms, spin-polarised): from 9 s (4×4×4 k-mesh) to 18 s (8×8×8 k-mesh) on 4 vCPUs (Intel Xeon), summing to 36 s.", "PBEsol single point, 14 runs (spin-polarised): from 38 s (14 atoms, 8×8×8 k-mesh) to 5.0 min (28 atoms, 256 k-points) on 16 vCPUs, summing to 32 min.", "PBEsol relaxation (14 atoms, 5×5×5 k-mesh, spin-polarised, 5 steps): 32 s on 4 vCPUs (Intel Xeon).", "PBEsol single point with band energies, 3 runs (14 atoms, 6×6×6 k-mesh, spin-polarised): from 16 s (bands at 6 k-points) to 30 s (bands at 47 k-points) on 4 vCPUs (Intel Xeon), summing to 67 s.", "PBEsol DFPT permittivity and Born charges with their ground state (14 atoms, 5×5×5 k-mesh, 6×6×6 k-mesh for the field's response in a reduced basis, spin-polarised): 2.3 min on 16 vCPUs (Intel Xeon).", "phonopy, phonon spectrum and thermal properties from given force constants (14 atoms): 3 s on 4 vCPUs (AMD EPYC).", "phonopy, phonon dispersion from given force constants (14 atoms): 2 s on 4 vCPUs (AMD EPYC).", "Together these used 9.3 vCPU-hours."]}}